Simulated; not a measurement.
{"formula": "Cu2ZnGeSe2S2", "space_group": "Fmm2", "property": "Seebeck coefficient against doping and temperature", "of": {"carriers": "electrons"}, "method": {"name": "Boltzmann equation at a constant relaxation time, on HSE06's bands with spin–orbit coupling", "program": "The DFT code and BoltzTraP2 26.3.1", "known_error": "In our tests on 16 doped crystals with gaps under 1 eV in r²SCAN, it missed 66 measured coefficients by 20 μV/K in the median, and nine in ten by under 70. Our tests had bands that were fitted to HSE06's levels at fewer k-points."}, "notes": ["Each mass is that of one parabolic band with as many electrons and the same conductivity or Seebeck coefficient.", "The values without an axis are for grains of all orientations side by side.", "While one sign of carrier conducts, the coefficient depends on how the relaxation time changes with energy, and not on its length. The second set of values has scattering in proportion to the density of states, which in doped crystals missed measurements by more, nearly always falling short, and sometimes had the wrong sign.", "Doping only moves the Fermi level in the static crystal's bands, which is crude at 10²¹ per cm³. Phonon drag and polarons are left out, and whether the crystal can be so doped or so heated isn't calculated.", "The remaining notes are on the crystal's structure and ground state.", "r²SCAN puts Cu's and Ag's filled d levels too high, so such a compound's gap is typically 0.6 to 1.1 eV too narrow, and can close."], "caution": "Some of these results are doubtful; see the notes after them.", "structure": {"cell": {"a": 7.619, "b": 7.723, "c": 10.919}, "sites": [["Cu", "8b", 0.25, 0.25, 0], ["Zn", "4a", 0, 0, 0.2289], ["Ge", "4a", 0, 0, 0.7338], ["Se", "8c", 0, 0.2466, 0.8647], ["S", "8d", 0.2404, 0, 0.6087]], "relaxed_in": "r²SCAN", "starting_structure": "a calculated one from the Materials Project"}, "values": {"net_doping_per_cm3": [1e+18, 1e+19, 1e+20, 1e+21], "seebeck_coefficient_microvolt_per_K": {"300 K": [-265, -112, -61, null], "600 K": [-395, -220, -116, null], "900 K": [-494, -308, -165, null]}, "seebeck_coefficient_with_scattering_by_density_of_states_microvolt_per_K": {"300 K": [-209, -47, 1, null], "600 K": [-296, -112, -9, null], "900 K": [-366, -176, -35, null]}, "seebeck_coefficient_by_axis_microvolt_per_K": {"a": {"300 K": [-264, -110, -64, null], "600 K": [-394, -220, -122, null], "900 K": [-498, -313, -176, null]}, "b": {"300 K": [-267, -115, -64, null], "600 K": [-402, -228, -121, null], "900 K": [-504, -317, -172, null]}, "c": {"300 K": [-263, -109, -56, null], "600 K": [-388, -212, -104, null], "900 K": [-478, -291, -144, null]}}, "conductivity_over_relaxation_time_1e18_per_ohm_m_s": {"300 K": [0.16, 1.5, 9.5, null], "600 K": [0.13, 1.2, 8.8, null], "900 K": [0.1, 0.99, 7.9, null]}, "conductivity_over_relaxation_time_by_axis_1e18_per_ohm_m_s": {"a": {"300 K": [0.16, 1.4, 8.9, null], "600 K": [0.13, 1.2, 8.5, null], "900 K": [0.1, 0.97, 7.8, null]}, "b": {"300 K": [0.17, 1.5, 11, null], "600 K": [0.14, 1.3, 10, null], "900 K": [0.12, 1.1, 9.2, null]}, "c": {"300 K": [0.16, 1.4, 8.6, null], "600 K": [0.13, 1.2, 7.7, null], "900 K": [0.094, 0.89, 6.6, null]}}, "undoped_seebeck_coefficient_microvolt_per_K": {"600 K": -488, "900 K": -320}, "undoped_seebeck_coefficient_with_scattering_by_density_of_states_microvolt_per_K": {"600 K": -912, "900 K": -604}, "undoped_seebeck_coefficient_by_axis_microvolt_per_K": {"a": {"600 K": -99, "900 K": -64}, "b": {"600 K": -932, "900 K": -616}, "c": {"600 K": -604, "900 K": -373}}, "undoped_conductivity_over_relaxation_time_1e18_per_ohm_m_s": {"600 K": 6.1e-05, "900 K": 0.0047}, "undoped_conductivity_over_relaxation_time_by_axis_1e18_per_ohm_m_s": {"a": {"600 K": 7.6e-05, "900 K": 0.0058}, "b": {"600 K": 5.2e-05, "900 K": 0.0043}, "c": {"600 K": 5.4e-05, "900 K": 0.0041}}, "undoped_carriers_of_each_sign_per_cm3": {"600 K": 340000000000000.0, "900 K": 3.4e+16}, "fermi_level_above_the_conduction_band_bottom_eV": {"300 K": [-0.01, 0.09, 0.26, null], "600 K": [-0.09, 0.04, 0.24, null], "900 K": [-0.22, -0.03, 0.19, null]}, "conductivity_mass_in_electron_masses": {"300 K": [0.18, 0.19, 0.3, null], "600 K": [0.21, 0.23, 0.32, null], "900 K": [0.27, 0.28, 0.36, null]}, "seebeck_mass_in_electron_masses": {"300 K": [0.16, 0.19, 0.45, null], "600 K": [0.23, 0.27, 0.47, null], "900 K": [0.34, 0.36, 0.51, null]}, "highest_power_factor_over_relaxation_time_1e10_W_per_m_K2_s": {"300 K": 3.9, "600 K": 13, "900 K": 25}, "doping_at_that_power_factor_per_cm3": {"300 K": 2e+20, "600 K": 2e+20, "900 K": 3e+20}, "seebeck_coefficient_at_that_power_factor_microvolt_per_K": {"300 K": -51, "600 K": -89, "900 K": -114}, "with_a_coefficient_of_at_least_100_microvolt_per_K": {"highest_power_factor_over_relaxation_time_1e10_W_per_m_K2_s": {"300 K": 1.9, "600 K": 13}, "doping_at_that_power_factor_per_cm3": {"300 K": 1e+19, "600 K": 2e+20}, "seebeck_coefficient_at_that_power_factor_microvolt_per_K": {"300 K": -101, "600 K": -100}}, "gap_of_these_bands_eV": 1.13}, "ground_state": {"method": "r²SCAN", "program": "dft", "energy_above_hull_meV_per_atom": 16, "magnetic_order": "none"}, "notes_on_the_results": {"notes": ["HSE06's levels were calculated at every k-point. A rough fit to them, from r²SCAN's bands, served only to choose the first of those k-points.", "The bands have a gap of 1.13 eV, against a gap of 0.40 eV in r²SCAN with spin–orbit coupling.", "Within 0.3 eV of their bottom, the conduction bands have minima at Γ (one valley), at the zone-boundary point k = (0, 1, 0) (one valley, 0.14 eV higher) and at the zone-boundary point k = (1, 0, 0) (one valley, 0.25 eV higher). Here k is in the reciprocal axes of the conventional cell. Valleys with a barrier of under 15 meV between them count as one. Where two bands cross, the interpolation can make the crossing look like a valley.", "The sums count the calculated bands' states within 1.2 eV of the band edges, with BoltzTraP2's limit on the Fermi function's argument (fd._FD_XMAX) set to 60. For the second set, our script finds the mean squared velocity at each energy in bins of 0.005 meV, on up to eight randomly shifted k-meshes.", "BoltzTraP2 interpolated the bands from 318 k-points that symmetry leaves distinct, and misses further points near the edges by about 1 meV. As a check, the sums were repeated with those further points in the interpolation, with other random shifts. That changes the given tables of Seebeck coefficients and conductivities by 1% or less, with a coefficient's size taken as at least 86 μV/K and at most 500.", "The undoped values hang on the gap, and the coefficient above all on the assumption that electrons and holes have the same relaxation time. At 600 and 900 K they hold only for a perfect crystal, since a real one's defects can outnumber so few carriers. At 300 K so few carriers cross the gap that they aren't given.", "A null Seebeck coefficient at one doping is where the Fermi level would lie over 0.5 eV beyond the gap, which wasn't calculated.", "The highest power factor is sought among the dopings of 10¹⁷ to 10²¹ per cm³ that give the coefficient the carriers' own sign, and leave the Fermi level within 0.5 eV of the gap. At 300 and 600 K its coefficient is under 100 μV/K in size, so the carriers' own conduction of heat would leave a poor thermoelectric.", "The remaining notes are on the crystal's structure and ground state.", "Another structure of this formula, one from the Materials Project in space group Pmn2_1, lies 9 meV per atom below the crystal."]}, "run_times": {"this_property": ["r²SCAN+SOC single point with band energies, 8 runs (8 atoms, 128 k-points): from 13 s (bands at 4 k-points) to 35 s (bands at 123 k-points) on 16 vCPUs (AMD EPYC), summing to 2.8 min.", "Gaussian-process model of a hybrid's correction to the bands, 4 runs: 2 s each on 4 vCPUs (Intel Xeon), summing to 8 s.", "HSE06+SOC single point with band energies, 3 runs (8 atoms, 3×3×3 k-mesh, light settings): from 62 s (bands at 13 k-points) to 1.7 min (bands at 18 k-points) on 16 vCPUs (AMD EPYC), summing to 4.0 min.", "HSE06+SOC single point with band energies, 4 runs (8 atoms, 3×3×3 k-mesh, light settings): from 96 s (bands at 5 k-points) to 39 min (bands at 119 k-points) on 16 vCPUs (Intel Xeon), summing to 71 min.", "BoltzTraP2, band interpolation and Boltzmann transport, 2 runs (8 atoms, 8 bands): 35 s (318 irreducible k-points) and 46 s (354 irreducible k-points) on 4 vCPUs (Intel Xeon).", "BoltzTraP2, band interpolation and search for valleys (8 atoms, 8 bands, 318 irreducible k-points): 20 s on 4 vCPUs (Intel Xeon).", "Together these used 21 vCPU-hours."]}}